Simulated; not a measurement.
{"formula": "Ti2Co7", "space_group": "Fmmm", "property": "plasma frequency and Fermi velocity", "method": {"name": "r²SCAN", "program": "The DFT code and BoltzTraP2 26.3.1", "known_error": "In our tests on 28 metals, its plasma frequencies missed the measured ones by 13% in the median and were mostly too high, most of all in the magnets Fe and FeSn, at 1.7 and 2.6 times the measured."}, "notes": ["BoltzTraP2 interpolated the bands from 1642 irreducible k-points. The sums over the Fermi surface are at 300 K, without spin–orbit coupling. The plasma frequency is Drude's, unscreened. All electrons are taken to have one mean free path λ, which isn't calculated. Correlations that make electrons heavier are left out.", "These are the figures of the magnetic order that is given, and can change much with that order.", "The remaining notes are on the crystal's structure and ground state.", "r²SCAN puts the magnetic metals Cr, Fe and Co too low in energy beside many of their compounds, so one that has been made can seem unstable, most of all where that element is among its competing phases.", "r²SCAN can give a metal moments that are too large, or that the real one lacks, and can choose the wrong order."], "structure": {"cell": {"a": 4.444, "b": 8.275, "c": 11.731}, "sites": [["Ti", "8i", 0, 0, 0.3625], ["Co", "4a", 0, 0, 0], ["Co", "8e", 0.25, 0.25, 0], ["Co", "16m", 0, 0.1606, 0.1755]], "relaxed_in": "r²SCAN", "starting_structure": "a guess, made by putting other elements into another crystal's structure, and relaxing or resizing it with learned potentials"}, "values": {"plasma_frequency_eV": 3.35, "rms_fermi_velocity_1e5_m_per_s": 2.48, "resistivity_times_mean_free_path_1e-16_ohm_m2": 13.3, "lowest_plasma_frequency_eV": 2.39, "highest_plasma_frequency_eV": 3.8, "resistivity_times_mean_free_path_along_best_axis_1e-16_ohm_m2": 10.4, "resistivity_times_mean_free_path_along_worst_axis_1e-16_ohm_m2": 23.2, "spin_polarisation_of_current_percent": 37}, "ground_state": {"method": "r²SCAN", "program": "dft", "energy_above_hull_meV_per_atom": 32, "magnetic_order": "ferrimagnetic"}, "notes_on_the_results": {"notes": ["The plasma frequency is 3.80 eV along a, 3.68 along c and 2.39 along b, with a root mean square of 3.35.", "The resistivity times λ is 10.4 × 10⁻¹⁶ Ω m² along a, 11.6 along c and 23.2 along b, with a harmonic mean of 13.3.", "The mean plasma frequency is 2.77 eV for the majority spin and 1.88 eV for the minority spin, which add in squares. In these sums the two spins have 0.22 and 0.61 states per eV and atom, with root-mean-square velocities of 3.99 and 1.63 × 10⁵ m/s. With one relaxation time, the current's spin polarisation is 37%, in favour of the majority spin.", "The remaining notes are on the crystal's structure and ground state.", "The crystal's relaxation began in space group C2/m with 9 atoms in the primitive cell, and ended within 0.03 Å of the higher symmetry of space group Fmmm."]}, "run_times": {"this_property": ["r²SCAN single point with band energies, 9 runs (9 atoms, 900 k-points, spin-polarised): from 22 s (bands at 296 k-points) to 42 s (bands at 320 k-points) on 16 vCPUs (AMD EPYC), summing to 4.9 min.", "BoltzTraP2, band interpolation and Boltzmann transport, 3 runs (9 atoms, 16 bands): from 7 s (223 irreducible k-points) to 23 s (1,642 irreducible k-points) on 4 vCPUs (AMD EPYC), summing to 41 s.", "Together these used 81 vCPU-minutes."]}}